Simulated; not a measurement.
{"formula": "Mn4ZnSiC2", "space_group": "P-6m2", "property": "orbital make-up of the electronic states", "method": {"name": "r²SCAN, with Löwdin's projections of the states", "program": "our DFT code", "known_error": "In our tests on 61 crystals, our DFT code and VASP agreed within 0.05 eV on a centre and 1 point on a share nine times in ten, but another choice of orbitals often changes a share by 10 to 60% of itself, and typically moves a centre by 0.1 eV, or by 0.3 for an early metal's d and 0.7 for a metal's p."}, "notes": ["Our DFT code projects the states on free atoms' orbitals, made orthogonal by Löwdin's method, and our own script averages over energy, so counts and shares are approximate.", "A shell's centre is the mean energy of the middle 80% of its filled states, over all its element's atoms, and its marks are the means around their 10% and 90% points. Its count includes its share of the bonds, so a formally empty shell has one too.", "In our tests against measurement (in arXiv:1505.05245 and arXiv:2007.11150), r²SCAN put the d states of Zn and Cd 1.6 to 3.2 eV too high.", "Energies are from the Fermi level, and states are counted down to −12 eV, or −17 for Zn 3d, Si 3p and C 2p. A shell may have gaps between its marks, so its centre is a mean and needn't be a level. Weight in a distant band can pull a mark far out, and the centre too.", "Densities of states are of both spins, and are converged to about 5%, except beside narrow peaks and in dips. Those at the Fermi level are averaged over about 0.1 eV, so beside a steep edge they take in its tail.", "The rest of the states lies in shells that aren't named, such as most elements' outer s, or in no orbital, as between the atoms. Most metals' empty p shells aren't projected on, so their neighbours' counts and shares take in part of that weight.", "The remaining notes are on the crystal's structure and ground state.", "r²SCAN can give a metal moments that are too large, or that the real one lacks, and can choose the wrong order."], "structure": {"cell": {"a": 2.84, "c": 12.513}, "sites": [["Mn", "2g", 0, 0, 0.3467], ["Mn", "2h", "1/3", "2/3", 0.1703], ["Zn", "1a", 0, 0, 0], ["Si", "1d", "1/3", "2/3", 0.5], ["C", "2i", "2/3", "1/3", 0.2558]], "relaxed_in": "r²SCAN", "starting_structure": "a calculated one from the Open Quantum Materials Database"}, "values": {"filled_shells": {"Mn 3d": {"electrons_per_atom": 5.7, "centre_eV": -2.98, "lower_mark_eV": -5.8, "upper_mark_eV": -1.0}, "Zn 3d": {"electrons_per_atom": 10.0, "centre_eV": -7.37, "lower_mark_eV": -7.8, "upper_mark_eV": -6.9}, "Si 3p": {"electrons_per_atom": 2.9, "centre_eV": -4.82, "lower_mark_eV": null, "upper_mark_eV": -1.6}, "C 2p": {"electrons_per_atom": 3.4, "centre_eV": -5.39, "lower_mark_eV": -7.3, "upper_mark_eV": -3.0}}, "states_at_the_fermi_level_per_eV_per_atom": 0.11, "mean_states_per_eV_per_atom_in_ranges_from_the_fermi_level": {"−1.5 to 0 eV": 0.45, "−0.3 to 0 eV": 0.23, "0 to 0.3 eV": 0.48, "0 to 1.5 eV": 0.52}, "shares_at_the_fermi_level_percent": {"Mn 3d": 76, "Si 3p": 6, "C 2p": 5, "the rest": 12}, "states_at_the_fermi_level_per_eV_per_atom_of_its_element": {"Mn 3d": 0.17, "Zn 3d": 0.004, "Si 3p": 0.059, "C 2p": 0.022}}, "ground_state": {"method": "r²SCAN", "program": "our DFT code", "energy_above_hull_meV_per_atom": 86, "magnetic_order": "antiferromagnetic"}, "notes_on_the_results": {"notes": ["Part of Si 3p lies far down, among the s bands, which pull its lower mark down to −9.6 eV, so that isn't given as a value.", "Within 1.5 eV of the Fermi level the density of states, per eV and atom and averaged over about 0.1 eV, is highest (0.99) at the lower end of that range. Within 1.5 eV of the Fermi level it is lowest (0.096) at −0.05 eV."]}, "run_times": {"this_property": ["Our DFT code, r²SCAN single point with density of states (8 atoms, 588 k-points, 4,374-point k-mesh for the density of states, spin-polarised): 44 s on 16 vCPUs (AMD EPYC)."]}}